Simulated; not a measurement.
{"formula": "Cr3Si", "space_group": "Pm-3n", "property": "a calculation that gave no result", "of": {"calculation": "a search for hops corrected by DFT", "settings": {"ion": "Cr", "by": "interstitial", "directions": 1}}, "method": {"name": "a search for hops corrected by DFT, for the crystal as relaxed in r²SCAN", "program": "UPET 0.3.1, and the DFT code"}, "notes": ["Those differ slightly, which adds to the error of any difference between the runs, and can by itself fail a check.", "The remaining notes are on the crystal's structure and ground state.", "r²SCAN can give a metal moments that are too large, or that the real one lacks, and can choose the wrong order."], "caution": "The crystal's structure or ground state is in some doubt; see the notes after the results.", "structure": {"cell": {"a": 4.509}, "sites": [["Cr", "6c", 0.25, 0, 0.5], ["Si", "2a", 0, 0, 0]], "relaxed_in": "r²SCAN", "starting_structure": "a measured one from the Crystallography Open Database"}, "ground_state": {"method": "r²SCAN", "program": "dft", "energy_above_hull_meV_per_atom": 0, "magnetic_order": "antiferromagnetic"}, "notes_on_the_results": {"notes": ["No barrier is given for interstitial Cr, since a calculation of the supercell couldn't be completed. The search ran in the learned potential PET-OMat, in a supercell of 64 atoms that repeats every 9.0 Å, with the crystal's lattice held. The interstitial and its saddles were then relaxed again in a cell of 256 atoms (15.6 Å), whose energies are given. The interstitial can rest in several forms. Form A is at (0.23, 0.23, 0.23), with 3 Cr at 2.07 Å and 2 Si at 2.14 to 2.28 Å. Form B, which is 0.52 eV higher, is at (0.00, 0.25, 0.50), with 4 Cr at 2.02 Å and 4 Si at 2.52 Å. Energies are counted from the interstitial's lowest form. The interstitial's lowest hops are one from form A to form A, in which 2 atoms move together, by 1.61 and 1.60 Å, with its saddle at 0.29 eV; one from form A to form A, in which 2 atoms move together, by 1.61 and 1.61 Å, at 0.38 eV; one from form A to form A, of 2.03 Å along ⟨100⟩, at 0.39 eV. Of 7 candidate hops, 3 were followed to a saddle. As the potential relaxes them, without DFT, the hops that it followed to a saddle cross the crystal in all three directions at 0.29 eV. That figure doesn't count as a value. Every barrier, place, length and energy here, but the perfect crystal's, comes from structures that the learned potential relaxed and DFT didn't. For such a defect a potential can be much farther from DFT than for a simple ion in a salt. In the supercell the potential has 0.35 eV for the saddle that limits its own easiest path, and on the same structures, with no atom moved, a second potential, MACE-MPA-0, has 0.21 eV.", "The remaining notes are on the crystal's structure and ground state.", "Learned potentials relaxed some other structures of this formula and put them higher, and DFT didn't calculate them, so one may still be lower.", "In its magnetic order, a distortion strains the crystal by up to 0.4%, which is averaged out in the structure that is given."]}, "run_times": {"this_calculation": ["The learned potential PET-OMat, relaxations and nudged elastic bands for an interstitial's hops, then single points of the smaller cell in MACE-MPA-0 (65 atoms, at least 3 paths, minima and saddles relaxed again with 257 atoms): 2.9 min on 16 vCPUs (AMD EPYC).", "The learned potential PET-OMat, finite-difference Hessian to precondition DFT's steps, 2 runs (65 atoms): 41 to 42 s each on 4 vCPUs (AMD EPYC).", "r²SCAN single point, with its SCF unconverged, 4 runs (65 atoms, 5×5×5 k-mesh, spin-polarised): 1.8 to 4.2 h each on 32 vCPUs, summing to 12 h.", "r²SCAN single point, out of memory, 2 runs (65 atoms, 5×5×5 k-mesh, spin-polarised): 3 s each on 32 vCPUs (AMD EPYC).", "r²SCAN single point, 3 runs (65 atoms, 5×5×5 k-mesh, spin-polarised): 67 to 83 min each on 32 vCPUs (AMD EPYC), summing to 3.6 h.", "r²SCAN single point (65 atoms, 5×5×5 k-mesh, spin-polarised): 7.7 min on 32 vCPUs (AMD EPYC).", "Together these used 509 vCPU-hours."]}}